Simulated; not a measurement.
{"formula": "Pr2NiZrO6", "space_group": "P2_1/c", "property": "electronic permittivity and Born charges", "method": {"name": "HSE06 perturbation theory, with the ions held, on the structure from r²SCAN+U (U = 2.4 eV on Ni), in its magnetic order", "program": "our DFT code", "known_error": "In our tests of HSE06 on 15 magnetic insulators, beside four in which it gave no value or didn't finish, the electronic permittivity was typically 6% from the measured one, and no crystal's mean error was much over 10%, except in two compounds of Eu, whose values were 20 and 51% too high, but no tested crystal had 4f in the core."}, "notes": ["The indices and the reflectance, at normal incidence, hold well below the gap and above the vibrations, and the polarisability is by Clausius and Mossotti's relation. A single permittivity is a mean over directions, and the single index and the reflectance follow from the mean electronic permittivity. The principal indices are listed lowest first, and the birefringence is their spread.", "Tensors have x along a and y in the plane of a and b, and a Born tensor is that of the atom at its site's listed position, with a row for each direction of the field. An element's sites are numbered in the structure's order.", "The structure's stability wasn't tested in HSE06.", "The remaining notes are on the crystal's structure and ground state.", "Pr is calculated as trivalent, with its 4f electrons held in the core, so their moment and levels are left out. Its PAW file is pslibrary's, regenerated with an added f projector that was set by agreement with VASP.", "Pr's filled 4f level can really lie above the anions' bands, and narrow the gap greatly.", "In our tests on oxides of divalent Mn or Ni, the gap in r²SCAN with a U was mostly too narrow, by up to 1.8 eV.", "r²SCAN+U can choose the wrong magnetic order, or give one to a crystal that really has none."], "caution": "Some of these results are doubtful; see the notes after them.", "values": {"electronic_permittivity": 4.42, "refractive_index": 2.1, "principal_refractive_indices": [2.077, 2.111, 2.12], "birefringence": 0.043, "reflectance_below_the_gap": 0.126, "electronic_polarisability_Å3_per_formula_unit": 16.5, "electronic_permittivity_tensor": [[4.48, 0, 0.04], [0, 4.45, 0], [0.04, 0, 4.33]], "born_charges_e": [{"site": "Pr", "mean": 4.02, "tensor": [[4.2, 0.26, 0.09], [0.11, 4.07, -0.01], [-0.07, 0.12, 3.77]]}, {"site": "Ni", "mean": 2.21, "tensor": [[2.16, 0.1, -0.08], [0.03, 2.26, 0.06], [0.06, 0.06, 2.21]]}, {"site": "Zr", "mean": 5.16, "tensor": [[5.18, 0.13, 0.07], [0.29, 5.13, -0.2], [0.28, -0.08, 5.17]]}, {"site": "O1", "mean": -2.55, "tensor": [[-2.86, 0.39, -0.11], [0.4, -2.59, 0.05], [-0.16, -0.02, -2.18]]}, {"site": "O2", "mean": -2.58, "tensor": [[-2.49, -0.45, -0.25], [-0.46, -3.07, -0.38], [-0.21, -0.36, -2.17]]}, {"site": "O3", "mean": -2.58, "tensor": [[-2.53, 0.33, 0.29], [0.33, -2.1, 0.14], [0.27, 0.18, -3.11]]}]}, "structure": {"cell": {"a": 5.595, "b": 5.804, "c": 9.717, "beta": 124.47}, "sites": [["Pr", "4e", 0.2329, 0.056, 0.7486], ["Ni", "2a", 0, 0, 0], ["Zr", "2d", 0.5, 0, 0.5], ["O", "4e", 0.1492, 0.2005, 0.4481], ["O", "4e", 0.2453, 0.7047, 0.4453], ["O", "4e", 0.3517, 0.0341, 0.2498]], "relaxed_in": "r²SCAN+U (U = 2.4 eV on Ni)", "starting_structure": "a calculated one from the Open Quantum Materials Database"}, "ground_state": {"method": "r²SCAN+U", "program": "our DFT code", "energy_above_hull_meV_per_atom": 8, "magnetic_order_without_4f_moments": "antiferromagnetic"}, "notes_on_the_results": {"notes": ["The field's k-mesh was a little too coarse. So HSE06's response is corrected by half of the change that PBEsol+U shows from that mesh to a converged one, since HSE06's electronic permittivity changed by about that share in our tests. Uncorrected, the mean electronic permittivity is 4.40."]}, "run_times": {"this_property": ["Our DFT code, HSE06 single point (40 atoms, 9 k-points, spin-polarised): 8.2 min on 16 vCPUs (Intel Xeon).", "Our DFT code, HSE06 DFPT permittivity and Born charges with their ground state (40 atoms, 9 k-points, spin-polarised): 61 min on 32 vCPUs (Intel Xeon).", "Our DFT code, PBEsol+U single point (40 atoms, 16 k-points, spin-polarised): 2.3 min on 4 vCPUs (Intel Xeon Platinum 8488C).", "Our DFT code, PBEsol+U single point (40 atoms, 80 k-points, spin-polarised): 87 s on 16 vCPUs (Intel Xeon).", "Our DFT code, PBEsol+U single point with band energies, 2 runs (40 atoms, 80 k-points, spin-polarised): 2.1 min (bands at 20 k-points) and 2.8 min (bands at 73 k-points) on 16 vCPUs (Intel Xeon).", "Our DFT code, PBEsol+U DFPT permittivity and Born charges with their ground state (40 atoms, 9 k-points, spin-polarised): 5.4 min on 16 vCPUs (Intel Xeon).", "Our DFT code, PBEsol+U DFPT permittivity and Born charges with their ground state (40 atoms, 16 k-points, 96-point k-mesh for the field's response in a reduced basis, spin-polarised): 11 min on 32 vCPUs (Intel Xeon).", "Together these used 44 vCPU-hours."]}}